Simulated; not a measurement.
{"formula": "MgTiIrIn", "space_group": "P4mm", "property": "relaxed structure and formation energy", "method": {"name": "r²SCAN", "program": "dft", "known_error": "On alloys and other crystals with few anions or none in our tests, it missed measured formation enthalpies by 0.05 eV per atom and volumes by 1.5% on average. Its competing phases and elements may have used any of our builds. Put on one zero, their energies agreed within 0.13 meV per atom in nine of ten, but about one magnetic run in fifty ended in another state."}, "notes": ["A learned potential took the relaxation's first steps, and DFT finished it. No distortion of lower symmetry was looked for, except any that an order of spins or orbitals brings, so the crystal may be unstable against one.", "The values with spin–orbit coupling rest on a further run, with no atom moved and the spins started along c. All the others leave it out.", "The hull is built from a list of measured and predicted phases of these elements, in the same method. Most of those were relaxed by a learned potential and then loosely by DFT, which in a few left the potential's cell as it was.", "In our tests the cohesive energies of 22 transition metals missed by 0.4 eV per atom on average, and a compound carries its elements' errors in proportion.", "The states at the Fermi level are averaged over about 0.1 eV.", "Our list of phases has no other structure of this formula, so none was compared."], "caution": "Some of these results are doubtful; see the notes after them.", "structure": {"cell": {"a": 3.052, "c": 7.61}, "sites": [["Mg", "1a", 0, 0, 0], ["Ti", "1a", 0, 0, 0.4186], ["Ir", "1b", 0.5, 0.5, 0.2276], ["In", "1b", 0.5, 0.5, 0.6954]], "relaxed_in": "r²SCAN", "before_relaxation": {"source": "a calculated one from the Alexandria database", "space_group": "P4mm", "cell": {"a": 3.076, "c": 7.645}, "sites": [["Mg", "1a", 0, 0, 0], ["Ti", "1a", 0, 0, 0.4186], ["Ir", "1b", 0.5, 0.5, 0.2291], ["In", "1b", 0.5, 0.5, 0.6945]]}}, "values": {"formation_energy_eV_per_atom": -0.536, "energy_above_hull_meV_per_atom": 18, "cohesive_energy_eV_per_atom": 4.52, "band_gap_eV": 0.0, "states_at_fermi_level_per_eV_per_atom": 0.14, "unenhanced_sommerfeld_coefficient_mJ_per_K2_per_mol_of_atoms": 0.33, "density_g_per_cm3": 8.88, "volume_Å3_per_atom": 17.73, "magnetic_order": "antiferromagnetic", "kind_of_order_is_decided_in_this_method": false, "net_moment_μB_per_formula_unit": 0.0, "formation_energy_with_spin_orbit_eV_per_atom": -0.527, "band_gap_with_spin_orbit_eV": 0.0, "states_at_fermi_level_with_spin_orbit_per_eV_per_atom": 0.15, "dimensions_of_bonding": 3, "is_polar": true, "nearest_neighbours_Å": {"Ti–Ir": 2.6, "Mg–Ir": 2.77, "Ti–In": 3.02}, "neighbours": {"Mg": "4 Ir at 2.77 Å, 4 Mg at 3.05 Å and 4 In at 3.17 Å", "Ti": "4 Ir at 2.60 Å, 4 In at 3.02 Å and 4 Ti at 3.05 Å", "Ir": "4 Ti at 2.60 Å, 4 Mg at 2.77 Å and 4 Ir at 3.05 Å [distorted cuboctahedron]", "In": "4 Ti at 3.02 Å, 4 In at 3.05 Å and 4 Mg at 3.17 Å"}, "shortest_distances_of_other_pairs_Å": {"Mg–Ti": 3.19, "Ir–In": 3.56}, "lowest_mixture_of_other_formulas": [{"formula": "Ti3Ir2In3", "space_group": "P-62m", "share_of_atoms": 0.4, "formation_energy_eV_per_atom": -0.617, "structure_is_by_analogy": true}, {"formula": "Mg2In", "space_group": "P-62m", "share_of_atoms": 0.3, "formation_energy_eV_per_atom": -0.13, "structure_is_from": "the Materials Project"}, {"formula": "MgTiIr2", "space_group": "Fm-3m", "share_of_atoms": 0.2, "formation_energy_eV_per_atom": -0.861, "structure_is_from": "the Materials Project"}, {"formula": "TiIr", "space_group": "Cmmm", "share_of_atoms": 0.1, "formation_energy_eV_per_atom": -0.957, "structure_is_from": "OQMD"}], "energy_above_that_mixture_meV_per_atom": 18}, "notes_on_the_results": {"notes": ["The formation energy is relative to hcp Mg, ω-Ti (lower in r²SCAN than its usual form), fcc Ir and tetragonal In.", "The magnetic order is undecided, since the lowest states are too close to rank with confidence. DFT often gives a metal weak moments that the real one lacks, so this one's may not be real.", "It has no gap, as the valence and conduction bands overlap, by at least 0.51 eV.", "With spin–orbit coupling it has no gap, as the valence and conduction bands overlap by at least 0.48 eV. Without it there is none, as they overlap by at least 0.51 eV. The two overlaps come from different k-points, so a change in them needn't all be the coupling's."]}, "run_times": {"relaxation_and_ground_state": ["The learned potential PET-MAD, first guess at the structure, which DFT may not use (4 atoms): 14 s on 4 vCPUs (Intel Xeon).", "r²SCAN single point, 12 runs: from 5 s (4 atoms, 432 k-points, light settings) to 31 s (8 atoms, 216 k-points, spin-polarised, light settings) on 4 vCPUs (AMD EPYC), summing to 2.9 min.", "r²SCAN single point (8 atoms, 1,452 k-points, spin-polarised): 19 s on 16 vCPUs (AMD EPYC).", "r²SCAN relaxation (4 atoms, 486 k-points, spin-polarised, 6 steps): 18 s on 4 vCPUs (AMD EPYC).", "r²SCAN relaxation, 3 runs (4 atoms, 2,904 k-points): from 15 s (spin-polarised, 2 steps) to 34 s (spin-polarised, 6 steps) on 16 vCPUs (AMD EPYC), summing to 65 s.", "r²SCAN single point with band energies, 4 runs (8 atoms, 1,452 k-points, spin-polarised): from 21 s (bands at 17 k-points) to 49 s (bands at 498 k-points) on 16 vCPUs (AMD EPYC), summing to 2.1 min.", "r²SCAN single point with density of states (8 atoms, 162 k-points, 1,296-point k-mesh for the density of states, spin-polarised): 17 s on 16 vCPUs (AMD EPYC).", "r²SCAN+SOC single point with density of states (8 atoms, 162 k-points, 1,296-point k-mesh for the density of states): 37 s on 16 vCPUs (AMD EPYC).", "r²SCAN+SOC single point with band energies (8 atoms, 162 k-points, bands at 12 k-points): 12 s on 16 vCPUs (AMD EPYC).", "Together these used 87 vCPU-minutes."]}}